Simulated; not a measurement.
{"formula": "Na2MgZrTe4", "space_group": "P2/m", "property": "effective masses", "method": {"name": "r²SCAN+rVV10 without spin–orbit coupling or phonons, as the bare bands' conductivity masses, averaged over each edge's carriers at 300 K", "program": "The DFT code and BoltzTraP2 26.3.1"}, "notes": ["A carrier's mass is the harmonic mean over directions.", "The distance to the next band is the least at one k-point, among the states within 0.1 eV of the edge.", "Spin–orbit coupling on its heavy atoms can change the masses markedly.", "The remaining notes are on the crystal's structure and ground state.", "The ground state's two gaps alone don't show whether spin–orbit coupling has inverted the bands.", "With spin–orbit coupling a gap in r²SCAN+rVV10 is usually too narrow, unless the bands are inverted, so it needn't be nearer the real one than the gap without."], "caution": "Some of these results are doubtful; see the notes after them.", "values": {"electron_mass_mₑ": 0.41, "electron_masses_by_direction_mₑ": {"along b": 0.17, "at 2° from [101]": 0.83, "along [10−1]": 7.5}, "electron_density_of_states_mass_mₑ": 0.82, "effective_density_of_conduction_states_at_300_K_per_cm3": 1.9e+19, "conduction_bottom_at": "Γ", "distance_to_the_next_conduction_band_eV": 0.96, "hole_mass_mₑ": 0.47, "hole_masses_by_direction_mₑ": {"along b": 0.27, "along a": 0.41, "normal to the ab plane": 3.3}, "hole_density_of_states_mass_mₑ": 1.2, "effective_density_of_valence_states_at_300_K_per_cm3": 3.5e+19, "valence_top_at": "Γ", "distance_to_the_next_valence_band_eV": 0.0}, "structure": {"cell": {"a": 7.351, "b": 4.21, "c": 7.773, "beta": 108.24}, "sites": [["Na", "1a", 0, 0, 0], ["Na", "1e", 0.5, 0.5, 0], ["Mg", "1f", 0, 0.5, 0.5], ["Zr", "1g", 0.5, 0, 0.5], ["Te", "2m", 0.2436, 0, 0.7202], ["Te", "2n", 0.2639, 0.5, 0.2742]], "relaxed_in": "r²SCAN+rVV10", "starting_structure": "a calculated one from the Alexandria database"}, "ground_state": {"method": "r²SCAN+rVV10", "program": "dft", "energy_above_hull_meV_per_atom": 12, "magnetic_order": "none"}, "notes_on_the_results": {"notes": ["The interpolation failed our checks on a uniform k-mesh of 240 points, so these masses are from one of 616, with any finer points near the band edges.", "The remaining notes are on the crystal's structure and ground state.", "In r²SCAN+rVV10, a gap as narrow as this crystal's is often half the real one, or less."], "on_the_method": {"known_error": "Spin–orbit coupling takes much of this crystal's gap, so these masses can be far off, which our tests don't cover."}}, "run_times": {"this_property": ["r²SCAN+rVV10 single point with band energies, 11 runs (8 atoms, 96 k-points): from 9 s (bands at 253 k-points) to 32 s (bands at 740 k-points) on 16 vCPUs (Intel Xeon), summing to 3.0 min.", "BoltzTraP2, band interpolation and Boltzmann transport (8 atoms, 4 bands, 577 irreducible k-points): 5 s on 4 vCPUs (AMD EPYC).", "BoltzTraP2, band interpolation and Boltzmann transport (8 atoms, 4 bands, 1,840 irreducible k-points): 1.8 min on 32 vCPUs (AMD EPYC).", "Together these used 1.8 vCPU-hours."]}}